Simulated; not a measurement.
{"property": "core-level binding energies and their shifts (XPS)", "surface": "amorphous SiO₂ with 4.1 OH per nm²", "species": "What this step leaves on the surface.", "step": "Condensation, on amorphous SiO₂ with 4.1 OH per nm²: first ZnMe₂ binds at O–H and loses Me as CH₄; then H₂O replaces the grafted group's Me with OH, releasing CH₄; and in this step the grafted group loses OH as H₂O to another O–H", "equation": "O–H* + O–Zn(OH)* → (O)₂Zn* + H₂O", "notation": "A star marks what is bound to the surface. The atoms before a grafted atom count the surface's hydrogens that its ligands have taken, and it may be bonded to more. Me is methyl.", "molecules": ["ZnMe₂, dimethylzinc", "H₂O, water"], "structure_from": "r²SCAN+rVV10 in our DFT code relaxed it, after a search with a learned potential. In that functional the step's energy is +1.02 eV, where a negative one is downhill. That doesn't show that the step occurs, and the product may have lower forms.", "series": ["Core levels after a step on several surfaces: first ZnMe₂ binds at X–H and loses Me as CH₄; then H₂O replaces the grafted group's Me with OH, releasing CH₄; and in this step the grafted group loses OH as H₂O to another X–H, changing the surface"], "slab": "The slab was cut from a glass that the learned potential PET-MAD-S 1.6 quenched from the melt, and that r²SCAN+rVV10 relaxed to zero stress. Its lower part is held, and the cut bonds there are capped with H or OH. That potential chose which silanols to condense, and annealed the top, and r²SCAN+rVV10 then chose among several forms. Here its cell has 60 O, 29 Si, 10 H and Zn in all, on 1.45 nm², which makes 0.69 of the added species per nm². This is one patch of 1.5 nm² of one glass, whose sites differ from each other and from other patches'. It has strained small rings, and hollows about 5 Å deep. The clean face is metastable, as a rearranged form of a slab of 101 atoms lies about 1.6 eV lower in r²SCAN+rVV10.", "definition": "A binding energy is the energy that takes one electron out of that atom's core shell, with the other electrons relaxed and the nuclei held, as in the main line of an X-ray photoelectron spectrum (XPS). It counts from the clean face's vacuum level, with the substrate's own lines held where they are on the clean face, as spectra are aligned in practice. A measured spectrum counts from the sample's Fermi level, and so lies several eV lower, so it's the distances between the lines here, the substrate's included, that compare with one. A shift is this line less the other, so that a positive one is a higher binding energy. Its initial-state part is the change in the depth of the shell's Kohn–Sham level without a hole, and its final-state part is the rest, which is negative where the hole is better screened. Satellites, multiplets and vibrations are left out.", "method": "Plane-wave PAW DFT in VASP 6.6.1, in r²SCAN, HSE06 and PBEsol, all on that one structure, with a cutoff of 450 eV, real-space projectors, Gaussian smearing of 0.05 eV, the Γ point, and the Coulomb kernel cut off across the vacuum. The PAW files are O, Si_GW, H and Zn. Each energy is the difference of two self-consistent total energies, with and without the hole (ΔSCF). The hole is spherical and has no spin, and the rest of the core is frozen. The runs have no spin. The electron leaves the slab. Our own classical correction turns the thin slab, with a hole in every cell, into a thick solid with one hole. It treats the hole as a charge in a layered dielectric (after Komsa and Pasquarello, Phys. Rev. Lett. 110, 095505, 2013), whose permittivity is the slab's own answer to a field in r²SCAN. With a hole the bands' fillings are held, with few or no empty bands, so VASP's warnings of too few bands and of their order are expected. The energy is minimised until a step gains under 3 meV, or for at most 16 steps (twice, if those still gain over 30), in PBEsol from the ground state's orbitals, and then in each other functional from the last one's. That aims at the state which grows out of the ground state, though where the hole pulls an empty level down, electrons can drift into it. Charges are Bader's, from critic2, and count the hole's own. They're only a rough guide to a shift, since a hole makes its atom's basin swell, and the border between two atoms of one element moves easily. So a species' gain of Bader electrons overstates what the hole draws from the slab, most of all where its atom is bonded to the surface. A bond here is a distance within about 0.4 Å of the sum of two covalent radii.", "scale": "The calculation gives only differences, so each functional is made to match one measured line of each element, which no shift depends on: Zn 2p3/2 at 1021.8 eV from the Fermi level in zinc (as given by the X-Ray Data Booklet), with HSE06 made to match r²SCAN on ZnMe2 gas instead; O 1s at 539.9 eV in H2O gas (as given by Ozaki et al., 2016); Si 2p3/2 at 107.1 eV in SiH4 gas (our estimate from the 107.3 eV that Ozaki et al., 2016 give for Si 2p, which we take for the doublet's centre). ", "known_errors": "Our lab check was on OH, water and small molecules on oxides, half of them on TiO₂. r²SCAN missed 14 measured shifts between two lines of one element in one sample by 0.30 eV on average, or 11% of their mean size (HSE06 by 0.31 eV and PBEsol by 0.29 eV), and by 1.1 at most, and had the right sign in 14 of the 14 of 0.2 eV or more. It missed 4 distances between lines of unlike elements by 0.34 eV on average, or 0.16% (HSE06 by 0.26 eV and PBEsol by 0.53 eV), and by 0.5 at most. That met our own marks. It had no case like this one, with such a species on this sort of substrate, so these values' errors may be larger. The scale of Zn is set in a metallic crystal, and carries over to other materials less well. On such scales r²SCAN's binding energies of gases were off from measurements by -0.1 to +0.1 eV for Sn, -1.2 to -0.3 eV for Ti, -1.1 to -0.3 eV for Cr, +0.3 to +0.4 eV for Fe and +0.2 to +0.9 eV for Co (at most 0.3%), and no other element was tested. A distance between such a line and another element's has that error too, and shifts between like compounds should be surer. On the molecules by which we chose the PAW files, r²SCAN's shifts differed on average from those of all-electron PySCF, whose whole core relaxes, by 0.14 eV for Zn (6%; 3 molecules; 0.29 eV in the final-state part alone), 0.03 eV for O (2%; 8 molecules; 0.05 eV in the final-state part alone) and 0.18 eV for Si (7%; 6 molecules; 0.11 eV in the final-state part alone). In tests on a few insulators and semiconductors, a line moved by 0.03 eV on average and 0.16 at most with the holes twice as far apart, at the same coverage (21 holes, in PBEsol); by 0.03 eV on average and 0.10 at most with a thicker slab (9 holes, in PBEsol); by 0.01 eV on average and 0.08 at most with a finer k-mesh (15 holes, in PBEsol); by 0.03 eV on average and 0.13 at most with a cutoff of 600 eV and exact projectors (9 holes, in r²SCAN). Between our thin slabs of one compound, the distance of the substrate's own lines from each other varies by up to about 0.4 eV (0.7 in SrTiO₃). No shift of a surface species from a free molecule was checked against measurements, and such a one also has the error of the face's vacuum level. The lines are for this coverage, and include the field of the species in the other cells. In three PBEsol tests outside metals, a quarter of the coverage moved a line by 0.14 to 0.37 eV, or 14 to 27% of the species' change to the vacuum level. A line also depends on its structure: bonds 0.02 Å shorter moved one molecule's Hf 4f by 0.22 eV.", "substrate": {"about": "Its own lines are of a hole on one atom near the clean slab's middle, which is only 5 Å under its outermost atoms, moved by their initial-state shifts to the mean of that element's atoms there.", "binding_energy_eV": {"Si 2p3/2": {"r²SCAN": 108.86, "HSE06": 108.91, "PBEsol": 108.59}, "O 1s": {"r²SCAN": 538.2, "HSE06": 538.17, "PBEsol": 538.16}}, "standard_deviation_of_those_atoms'_levels_in_r²SCAN_eV": {"Si": 0.18, "O": 0.16}, "electronic_permittivity_in_the_slab's_middle_in_r²SCAN": 2.3, "change_of_the_vacuum_level_from_the_clean_face's_in_r²SCAN_eV": 0.19}, "lines": [{"line": "Zn 2p3/2", "atom": "Zn1", "which_is": "Zn, bonded to 2 O of the surface", "atoms_like_it_with_itself": 1, "bond_lengths_ang": {"surface O": [1.8, 1.82]}, "height_over_the_clean_face's_outermost_heavy_atom_ang": -0.5, "binding_energy_eV": {"r²SCAN": 1029.04, "HSE06": 1029.16, "PBEsol": 1028.91}, "shifts": [{"from": "free ZnMe2's Zn bonded to 2 C", "eV": {"r²SCAN": 0.35, "HSE06": 0.47, "PBEsol": 0.25}, "initial-state_part_in_r²SCAN_eV": 0.58, "final-state_part_in_r²SCAN_eV": -0.23}], "in_r²SCAN": {"bader_charge_without_and_with_the_hole_e": [1.32, 1.95], "species'_gain_of_bader_electrons_with_the_hole": 0.37, "correction_for_the_hole's_images_already_included_eV": 2.26}}, {"line": "O 1s", "atom": "O2", "which_is": "surface O bonded to Si, and to Zn of the species", "atoms_like_it_with_itself": 2, "bond_lengths_ang": {"Si": [1.6], "species Zn": [1.82]}, "height_over_the_clean_face's_outermost_heavy_atom_ang": -0.4, "binding_energy_eV": {"r²SCAN": 536.88, "HSE06": 536.85, "PBEsol": 536.99}, "shifts": [{"from": "the substrate's own line", "eV": {"r²SCAN": -1.33, "HSE06": -1.32, "PBEsol": -1.17}, "initial-state_part_in_r²SCAN_eV": -1.04, "final-state_part_in_r²SCAN_eV": -0.29}], "in_r²SCAN": {"bader_charge_without_and_with_the_hole_e": [-1.42, -0.8], "correction_for_the_hole's_images_already_included_eV": 2.25}}], "agreement_of_the_functionals": {"shifts_whose_sign_they_agree_on": 2, "shifts_whose_sign_they_disagree_on": 0, "their_mean_span": "0.19 eV, or 23% of the shifts' mean size"}, "clean_face's_top_atoms'_binding_energies_in_r²SCAN_eV": ["O bonded to H and Si, 0.0 Å deep: 537.80", "O bonded to H and Si, 0.4 Å deep: 538.92", "O bonded to 2 Si, 2.8 Å deep: 538.15"], "structure": {"about": "In Å, with z along the outward normal. The atoms with lines are numbered, and the rest of the species and the slab's nearest atoms follow.", "cell_ang": [[12.048, 0.0, 0.0], [-0.184, 12.041, 0.0], [0.0, 0.0, 21.0]], "atoms": ["Zn1 0.00 0.00 0.00", "O2 -0.11 -1.81 0.15", "Si -0.88 -2.44 -1.10", "O 0.57 1.70 0.15", "O -1.83 0.84 -1.22", "O -0.46 -1.44 -2.32", "O -2.48 -2.31 -0.92", "O -0.53 -3.99 -1.58", "H -1.94 0.47 -2.11", "Si 0.21 2.99 -0.71"]}, "run_times": ["the ground state of a slab in VASP, in PBEsol and then r²SCAN and then HSE06, with its answer to a field (100 atoms): 811 s on 16 vCPUs (Intel Xeon).", "a core hole of a slab in VASP, in PBEsol and then r²SCAN and then HSE06, 2 runs (100 atoms): 495 to 564 s each on 16 vCPUs (AMD EPYC, Intel Xeon)."]}